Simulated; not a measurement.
{"formula": "Ra2ZnP2", "space_group": "Ibam", "property": "spin–orbit splittings at the band edges", "method": {"name": "r²SCAN with spin–orbit coupling", "program": "dft", "known_error": "In our tests on 11 semiconductors with no atom heavier than tellurium, r²SCAN's split-off energies were typically 5% under the measured ones (in Carrier and Wei, arXiv:cond-mat/0403409), while its gaps are usually too narrow, and its spin splittings have had only one test against measurement (Sakano et al., arXiv:1205.3005)."}, "notes": ["The bands, and so the gap, were made self-consistent with spin–orbit coupling, with no atom moved.", "The crystal has an inversion, which with time reversal keeps every level twofold, so no band's spins are split.", "Coordinates of k are in the reciprocal axes of the conventional cell.", "The remaining notes are on the crystal's structure and ground state.", "Nearly all the compounds of Ra from which the hull is built are copies of like elements' compounds, so a missing competing phase is likelier than usual."], "caution": "The crystal's structure or ground state is in some doubt; see the notes after the results.", "values": {"r²SCAN_gap_without_the_coupling_eV": 0.96, "r²SCAN_gap_with_the_coupling_eV": 0.98, "valence_top_at": "near k = (0.5, 0, 0)", "conduction_bottom_at": "zone-boundary point k = (0, 1, 0)", "valence_spin_splitting_meV": 0, "valence_spin_splitting_coefficient_α_eV_Å": 0, "conduction_spin_splitting_meV": 0, "conduction_spin_splitting_coefficient_α_eV_Å": 0}, "structure": {"cell": {"a": 6.914, "b": 13.519, "c": 6.468}, "sites": [["Ra", "8j", 0.1915, 0.3595, 0], ["Zn", "4a", 0, 0, 0.25], ["P", "8j", 0.1922, 0.1023, 0]], "relaxed_in": "r²SCAN+rVV10", "starting_structure": "a guess, made by putting other elements into another crystal's structure, with its cell estimated from like compounds, by learned potentials and a fit to DFT's volumes"}, "ground_state": {"method": "r²SCAN+rVV10", "program": "dft", "energy_above_hull_meV_per_atom": 0, "magnetic_order": "none"}, "notes_on_the_results": {"notes": ["Without the coupling, neither edge is a threefold level that lies clear of the other bands, so no split-off energy is given.", "The remaining notes are on the crystal's structure and ground state.", "At its size, the gap in r²SCAN+rVV10 is typically 20 to 40% too narrow, by our tests, and can be under half the real one."]}, "run_times": {"this_property": ["r²SCAN single point, 2 runs (10 atoms): 10 s (32 k-points) and 30 s (128 k-points) on 4 vCPUs (Intel Xeon).", "r²SCAN single point with band energies (10 atoms, 75 k-points, bands at 97 k-points): 22 s on 16 vCPUs (Intel Xeon).", "r²SCAN single point with band energies, 2 runs (10 atoms, 75 k-points): 23 s (bands at 10 k-points) and 39 s (bands at 35 k-points) on 4 vCPUs (Intel Xeon).", "r²SCAN+SOC single point with band energies (10 atoms, 48 k-points, with a search for the band edges over many further k-points): 7.8 min on 16 vCPUs (Intel Xeon).", "Together these used 2.3 vCPU-hours."]}}